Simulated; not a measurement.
{"formula": "CoNi14Ga", "space_group": "Amm2", "property": "electric field gradients and quadrupole couplings", "method": {"name": "r²SCAN", "program": "our DFT code", "known_error": "In our tests on 74 crystals, none a known magnet or with a U, 83 quadrupole couplings lay typically 10% from the measured ones, but small ones can be far off, and in four salts with nearly degenerate d orbitals Fe's Mössbauer splittings were mostly 1.6 to 3 times too large."}, "notes": ["The gradients are for atoms at rest. Vzz is the tensor's principal value of largest size. A coupling is the size of eQVzz/h, for the isotope's tabulated quadrupole moment Q (Stone, IAEA, INDC(NDS)-0833, 2021). A site's number counts its element's sites in the structure's order.", "The gradients are those of the magnetic state, whose order, uneven filling of the orbitals or slight distortion can give a site a gradient or an asymmetry that the structure's symmetry forbids. Where it makes a site's atoms differ, the largest is given. An NQR line leaves out the hyperfine field of that order, which would split it.", "The remaining notes are on the crystal's structure and ground state.", "r²SCAN puts the magnetic metals Cr, Fe and Co too low in energy beside many of their compounds, so one that has been made can seem unstable, most of all where that element is among its competing phases.", "r²SCAN can give a metal moments that are too large, or that the real one lacks, and can choose the wrong order."], "caution": "Some of these results are doubtful; see the notes after them.", "values": {"sites": {"Co": {"Vzz_1e21_V_per_m2": -3.3, "asymmetry": 0.63, "isotope": "59Co", "quadrupole_coupling_size_MHz": 33.5, "highest_NQR_line_MHz": 6.88}, "Ni1": {"Vzz_1e21_V_per_m2": 1.91, "asymmetry": 0.13, "isotope": "61Ni", "quadrupole_coupling_size_MHz": 7.48, "highest_NQR_line_MHz": 3.75}, "Ni2": {"Vzz_1e21_V_per_m2": -1.18, "asymmetry": 0.32, "isotope": "61Ni", "quadrupole_coupling_size_MHz": 4.63, "highest_NQR_line_MHz": 2.35}, "Ni3": {"Vzz_1e21_V_per_m2": 1.13, "asymmetry": 0.09, "isotope": "61Ni", "quadrupole_coupling_size_MHz": 4.44, "highest_NQR_line_MHz": 2.22}, "Ni4": {"Vzz_1e21_V_per_m2": 1.12, "asymmetry": 0.87, "isotope": "61Ni", "quadrupole_coupling_size_MHz": 4.4, "highest_NQR_line_MHz": 2.46}, "Ni5": {"Vzz_1e21_V_per_m2": -0.93, "asymmetry": 0.6, "isotope": "61Ni", "quadrupole_coupling_size_MHz": 3.65, "highest_NQR_line_MHz": 1.93}, "Ni6": {"Vzz_1e21_V_per_m2": -0.62, "asymmetry": 0.75, "isotope": "61Ni", "quadrupole_coupling_size_MHz": 2.43, "highest_NQR_line_MHz": 1.32}, "Ni7": {"Vzz_1e21_V_per_m2": 0.72, "asymmetry": 0.88, "isotope": "61Ni", "quadrupole_coupling_size_MHz": 2.8, "highest_NQR_line_MHz": 1.57}, "Ga": {"Vzz_1e21_V_per_m2": -0.46, "asymmetry": 0.09, "Vzz_axis": "along b (towards a neighbouring Co)", "isotope": "69Ga", "quadrupole_coupling_size_MHz": 1.92, "highest_NQR_line_MHz": 0.962}}}, "structure": {"cell": {"a": 8.086, "b": 4.94, "c": 8.555}, "sites": [["Co", "2a", 0, 0, 0], ["Ni", "2b", 0.5, 0, 0.1692], ["Ni", "2b", 0.5, 0, 0.6699], ["Ni", "4c", 0.2501, 0, 0.837], ["Ni", "4c", 0.2518, 0, 0.3362], ["Ni", "4d", 0, 0.249, 0.7515], ["Ni", "4e", 0.5, 0.2501, 0.4188], ["Ni", "8f", 0.2506, 0.2485, 0.0865], ["Ga", "2a", 0, 0, 0.5014]], "relaxed_in": "r²SCAN", "starting_structure": "a calculated one from the Alexandria database"}, "ground_state": {"method": "r²SCAN", "program": "our DFT code", "energy_above_hull_meV_per_atom": 42, "magnetic_order": "ferromagnetic"}, "notes_on_the_results": {"notes": ["At Ga, a coarser mesh of k-points changes the gradient by 9%.", "By Löwdin's projections, Ga's p orbital along the axis of Vzz holds 0.96 electrons, and the two across it 0.97 each on average. These counts move charge from anions to cations, so they compare only between sites with like neighbours, and to about 0.03 electron. In our tests an imbalance of under 0.2 electron followed the gradient poorly.", "The gradient at Ni1, Ni2, Ni3, Ni4, Ni5, Ni6 and Ni7 is less sure than the known error says. In our repeats of gradients over 0.3 × 10²¹ V/m² that passed our other checks, our DFT code's and VASP's sizes differed by over a quarter at 17 of 48 sites of Ni and 12 of 44 of Ir, against 4% of all others.", "At Co, Ni1, Ni2, Ni3, Ni4, Ni5, Ni6 and Ni7, a coarser mesh of k-points may change the gradient by up to a quarter, or by 0.04 × 10²¹ V/m² where it is small.", "Where the asymmetry is near 1, Vzz's sign and axis say little."]}, "run_times": {"this_property": ["Our DFT code, r²SCAN single point with electric field gradients, 2 runs (16 atoms, spin-polarised): 4.5 min (1,080 k-points) and 5.0 min (480 k-points) on 16 vCPUs.", "Our DFT code, r²SCAN single point (16 atoms, 1,372 k-points, spin-polarised): 8.7 min on 16 vCPUs (Intel Xeon).", "Together these used 4.9 vCPU-hours."]}}